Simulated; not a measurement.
{"formula": "CuC4ONH7Cl", "space_group": "C2/m", "property": "electric field gradients and quadrupole couplings", "method": {"name": "r²SCAN+rVV10", "program": "dft", "known_error": "In our tests on 74 crystals, 83 quadrupole couplings of various elements lay typically 10% from the measured ones, and within 25% four times in five, though small ones can be far off."}, "notes": ["The gradients are for atoms at rest. Vzz is the tensor's principal value of largest size. A coupling is the size of eQVzz/h, for the isotope's tabulated quadrupole moment Q (Stone, IAEA, INDC(NDS)-0833, 2021). A site's number counts its element's sites in the structure's order.", "Our tests had no ²H, and no ¹⁴N in a molecule. Where water or a CH₃, NH₃ or NH₄ group turns, a measured coupling is an average, and can be far smaller.", "The remaining notes are on the crystal's structure and ground state.", "r²SCAN binds monovalent Cu in halides too weakly against divalent Cu and the metal, by 0.3 to 0.5 eV for each Cu atom in our tests against measurement. So it makes the real CuCl, CuBr and CuI unstable, and halides with less Cu too stable.", "r²SCAN+rVV10 puts Cu's and Ag's filled d levels too high, so such a compound's gap is typically 0.6 to 1.1 eV too narrow, and can close."], "values": {"sites": {"N": {"Vzz_1e21_V_per_m2": -7.32, "asymmetry": 0.03, "isotope": "14N", "quadrupole_coupling_size_MHz": 3.62, "highest_NQR_line_MHz": 2.74}, "H1": {"Vzz_1e21_V_per_m2": 2.65, "asymmetry": 0.09, "isotope": "2H", "quadrupole_coupling_size_MHz": 0.183, "highest_NQR_line_MHz": 0.142}, "H2": {"Vzz_1e21_V_per_m2": 2.7, "asymmetry": 0.05, "isotope": "2H", "quadrupole_coupling_size_MHz": 0.186, "highest_NQR_line_MHz": 0.142}, "H3": {"Vzz_1e21_V_per_m2": 2.58, "asymmetry": 0.07, "isotope": "2H", "quadrupole_coupling_size_MHz": 0.178, "highest_NQR_line_MHz": 0.137}, "H4": {"Vzz_1e21_V_per_m2": 2.77, "asymmetry": 0.07, "isotope": "2H", "quadrupole_coupling_size_MHz": 0.192, "highest_NQR_line_MHz": 0.147}, "Cu": {"Vzz_1e21_V_per_m2": -3.86, "asymmetry": 0.29, "Vzz_axis": "at 34° to its shortest bond (to C)", "isotope": "63Cu", "quadrupole_coupling_size_MHz": 20.5, "highest_NQR_line_MHz": 10.4}, "C1": {"Vzz_1e21_V_per_m2": 3.11, "asymmetry": 0.0}, "C2": {"Vzz_1e21_V_per_m2": -7.27, "asymmetry": 0.04}, "C3": {"Vzz_1e21_V_per_m2": 2.59, "asymmetry": 0.29}, "O": {"Vzz_1e21_V_per_m2": -3.36, "asymmetry": 0.28, "isotope": "17O", "quadrupole_coupling_size_MHz": 2.08, "highest_NQR_line_MHz": 0.614}, "Cl": {"Vzz_1e21_V_per_m2": -8.93, "asymmetry": 0.17, "isotope": "35Cl", "quadrupole_coupling_size_MHz": 17.6, "highest_NQR_line_MHz": 8.87}}}, "structure": {"cell": {"a": 11.494, "b": 8.53, "c": 8.085, "beta": 130.55}, "sites": [["N", "4i", 0.0831, 0, 0.7338], ["H", "4i", 0.3261, 0, 0.9474], ["H", "8j", 0.0718, 0.2435, 0.6993], ["H", "8j", 0.1738, 0.1485, 0.6328], ["H", "8j", 0.2432, 0.104, 0.0403], ["Cu", "4i", 0.0883, 0, 0.2454], ["C", "4i", 0.2342, 0, 0.9545], ["C", "4i", 0.2898, 0, 0.4607], ["C", "8j", 0.0719, 0.1414, 0.6182], ["O", "4i", 0.4201, 0, 0.5943], ["Cl", "4g", 0, 0.2106, 0]], "relaxed_in": "r²SCAN+rVV10", "starting_structure": "a measured one from the Crystallography Open Database"}, "ground_state": {"method": "r²SCAN+rVV10", "program": "dft", "energy_above_hull_meV_per_atom": 221, "magnetic_order": "none"}, "notes_on_the_results": {"notes": ["By Löwdin's projections, Cu's d orbitals hold 9.62 electrons, and dxy + dx²−y² − (dxz + dyz)/2 − dz² is +0.11, with z along the axis of Vzz. These counts move charge from anions to cations, so they compare only between sites with like neighbours, and to about 0.03 electron. A positive imbalance makes Vzz more positive, but uneven p orbitals, which aren't counted, often outweigh it.", "The remaining notes are on the crystal's structure and ground state.", "Its volume ends 5% smaller than in the measured structure from which it began. The calculation leaves out thermal and zero-point expansion."]}, "run_times": {"this_property": ["r²SCAN+rVV10 single point with electric field gradients (30 atoms, 144 k-points): 12 s on 16 vCPUs (AMD EPYC).", "r²SCAN+rVV10 single point (30 atoms, 144 k-points): 18 s on 16 vCPUs (AMD EPYC).", "Together these used 8.0 vCPU-minutes."]}}